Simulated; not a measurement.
{"formula": "ZnMnSiO4", "space_group": "Cmcm", "property": "refractive index and optical absorption", "method": {"name": "r²SCAN+U by independent particles, moved to HSE06's gap, without excitons, local fields, phonons or spin–orbit coupling", "program": "dft", "known_error": "We have no test on magnets, and in our tests on 54 other crystals with direct gaps over 1.2 eV, it missed the refractive index measured below the gap by 3% on average."}, "notes": ["In a magnet one shift for all transitions is crude, and those within an ion's own shell, which colour many such crystals, are missing.", "The onsets share the error of HSE06's gap. In our tests on eight chalcogenides of divalent manganese, HSE06 missed the measured gap by 0.3 eV on average, and was about 1 eV too narrow in the one oxide.", "The remaining notes are on the crystal's structure and ground state.", "In our tests on oxides of divalent Mn or Ni, the gap in r²SCAN with a U was mostly too narrow, by up to 1.8 eV.", "r²SCAN+U can choose the wrong magnetic order, or give one to a crystal that really has none."], "values": {"refractive_index_at_long_wavelengths": 1.8, "electronic_permittivity": 3.24, "refractive_index_at_589_nm": 1.82, "refractive_index_at_589_nm_by_polarisation": {"along a": 1.8, "along b": 1.84, "along c": 1.83}, "birefringence_at_long_wavelengths": 0.036, "birefringence_at_589_nm": 0.037, "abbe_number": 46, "onset_of_direct_absorption_at_1_per_μm_eV": 4.48, "onset_above_band_gap_eV": 1.14, "onset_of_direct_absorption_at_10_per_μm_eV": 5.84, "direct_absorption_at_589_nm_per_μm": 0, "efficiency_of_an_ideal_solar_cell_0.5_μm_thick_by_direct_absorption_percent": 0.1}, "structure": {"cell": {"a": 5.738, "b": 8.728, "c": 6.126}, "sites": [["Zn", "4c", 0, 0.3364, 0.25], ["Mn", "4a", 0, 0, 0], ["Si", "4c", 0, 0.6446, 0.25], ["O", "8f", 0, 0.2467, 0.5349], ["O", "8g", 0.2237, 0.5247, 0.25]], "relaxed_in": "r²SCAN+U (U = 1.7 eV on Mn)", "starting_structure": "a calculated one from the Alexandria database"}, "ground_state": {"method": "r²SCAN+U", "program": "dft", "energy_above_hull_meV_per_atom": 28, "magnetic_order": "antiferromagnetic"}, "notes_on_the_results": {"notes": ["Every transition is moved up by 1.04 eV, which makes the least direct gap 3.38 eV, as in HSE06. The band gap in HSE06 is 3.34 eV, and without phonons nothing is absorbed between the two.", "The transition across r²SCAN+U's least direct gap, at Γ, is forbidden or nearly so: its Kane energy 2|p|²/m is under 0.01 eV. The first transition at that point whose mean Kane energy is 1 eV or more lies 1.91 eV higher.", "Direct absorption that is under 1 per μm, but can still matter in a thick piece, begins at the least direct gap of 3.38 eV.", "Some polarisation reaches 1 per μm at 4.32 eV, and at 4.85 eV all of them do, a spread of 0.53 eV. By axis, it is first reached at 4.47 eV along a, 4.32 eV along b and 4.85 eV along c."]}, "run_times": {"this_property": ["HSE06 single point with band energies (14 atoms, 48 k-points, bands at 4 k-points, spin-polarised): 31 s on 16 vCPUs (AMD EPYC).", "r²SCAN+U single point with independent-particle optics, 2 runs (14 atoms, 294 k-points, spin-polarised): 29 s (1 k-point for the optics, 30 empty bands) and 4.8 min (47 empty bands) on 16 vCPUs (AMD EPYC).", "Together these used 93 vCPU-minutes."]}}